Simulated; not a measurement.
{"formula": "ErCuPb", "space_group": "P6_3mc", "property": "Seebeck coefficient against doping and temperature", "of": {"carriers": "electrons"}, "method": {"name": "Boltzmann equation at a constant relaxation time, on HSE06's bands without spin–orbit coupling, as our own script fitted them to its levels and r²SCAN's", "program": "Our DFT code and BoltzTraP2 26.3.1", "known_error": "In our tests on five undoped semimetals at 300 K, it had the wrong sign in two, and missed the measured coefficients by 8 to 79 μV/K, while it gave another, Fe₂VAl, a false gap of about 1 eV. In later tests with our DFT code on ScAs and WSi₂, whose bands overlap by over 1 eV, it had the right signs, and missed their small coefficients by up to 7 μV/K. Our only test on a doped crystal whose bands overlap by over 0.1 eV in r²SCAN was Cu₃SbSe₄, which is really a semiconductor, and there it missed measured coefficients by up to 370 μV/K. Those tests were with spin–orbit coupling."}, "notes": ["Each mass is that of one parabolic band with as many electrons and the same conductivity or Seebeck coefficient. Those are of the electrons alone, and count the undoped crystal's own among them.", "The values without an axis are for grains of all orientations side by side.", "While one sign of carrier conducts, the coefficient depends on how the relaxation time changes with energy, and not on its length. The second set of values has scattering in proportion to the density of states, which in doped crystals missed measurements by more, nearly always falling short, and sometimes had the wrong sign. Among undoped semimetals it had the measured sign in CoSi, NbP, NbAs, TaAs and ScAs, but on r²SCAN's bands not in Fe₂VAl.", "Doping only moves the Fermi level in the static crystal's bands, which is crude at 10²¹ per cm³. Phonon drag and polarons are left out, and whether the crystal can be so doped or so heated isn't calculated.", "The remaining notes are on the crystal's structure and ground state.", "A real form can lie above another if it is made at high pressure or temperature. DFT can also misrank two forms, as r²SCAN puts rutile above anatase, and hcp Co above bcc.", "Er is calculated as trivalent, with its 4f electrons held in the core, so their moment and levels are left out. Its PAW file is pslibrary's, regenerated with an added f projector that was set by agreement with VASP.", "The ground state's values with spin–orbit coupling are our DFT code's without it, plus the changes that VASP finds in r²SCAN, since our DFT code can't add it with our PAW files that hold 4f electrons in the core."], "caution": "Some of these results are doubtful; see the notes after them.", "structure": {"cell": {"a": 4.544, "c": 7.307}, "sites": [["Er", "2a", 0, 0, 0], ["Cu", "2b", "1/3", "2/3", 0.1662], ["Pb", "2b", "1/3", "2/3", 0.7694]], "relaxed_in": "r²SCAN", "starting_structure": "a calculated one from the Materials Project"}, "values": {"net_doping_per_cm3": [1e+18, 1e+19, 1e+20, 1e+21], "seebeck_coefficient_microvolt_per_K": {"300 K": [-10, -10, -10, -10], "600 K": [-19, -20, -20, -20], "900 K": [-27, -27, -27, -29]}, "seebeck_coefficient_with_scattering_by_density_of_states_microvolt_per_K": {"300 K": [5, 5, 5, 7], "600 K": [13, 13, 12, 14], "900 K": [18, 18, 18, 20]}, "seebeck_coefficient_by_axis_microvolt_per_K": {"a": {"300 K": [-10, -10, -10, -9], "600 K": [-20, -20, -20, -19], "900 K": [-27, -27, -28, -26]}, "c": {"300 K": [-9, -9, -10, -13], "600 K": [-18, -18, -19, -28], "900 K": [-24, -24, -27, -43]}}, "conductivity_over_relaxation_time_1e18_per_ohm_m_s": {"300 K": [110, 110, 110, 140], "600 K": [110, 110, 110, 140], "900 K": [110, 110, 110, 140]}, "conductivity_over_relaxation_time_by_axis_1e18_per_ohm_m_s": {"a": {"300 K": [140, 140, 140, 180], "600 K": [140, 140, 140, 180], "900 K": [140, 140, 140, 180]}, "c": {"300 K": [52, 52, 54, 69], "600 K": [53, 53, 54, 70], "900 K": [54, 54, 55, 71]}}, "undoped_seebeck_coefficient_microvolt_per_K": {"300 K": -10, "600 K": -19, "900 K": -27}, "undoped_seebeck_coefficient_with_scattering_by_density_of_states_microvolt_per_K": {"300 K": 5, "600 K": 13, "900 K": 18}, "undoped_seebeck_coefficient_by_axis_microvolt_per_K": {"a": {"300 K": -10, "600 K": -20, "900 K": -27}, "c": {"300 K": -9, "600 K": -18, "900 K": -24}}, "undoped_conductivity_over_relaxation_time_1e18_per_ohm_m_s": {"300 K": 110, "600 K": 110, "900 K": 110}, "undoped_conductivity_over_relaxation_time_by_axis_1e18_per_ohm_m_s": {"a": {"300 K": 140, "600 K": 140, "900 K": 140}, "c": {"300 K": 52, "600 K": 53, "900 K": 54}}, "undoped_carriers_of_each_sign_per_cm3": {"300 K": 5e+20, "600 K": 5.2e+20, "900 K": 5.5e+20}, "fermi_level_above_the_conduction_band_bottom_eV": {"300 K": [0.25, 0.25, 0.27, 0.43], "600 K": [0.24, 0.25, 0.27, 0.42], "900 K": [0.23, 0.24, 0.25, 0.41]}, "conductivity_mass_in_electron_masses": {"300 K": [0.31, 0.31, 0.32, 0.4], "600 K": [0.32, 0.33, 0.33, 0.41], "900 K": [0.35, 0.35, 0.35, 0.43]}, "seebeck_mass_in_electron_masses": {"300 K": [0.82, 0.82, 0.83, 0.88], "600 K": [0.84, 0.84, 0.85, 0.91], "900 K": [0.86, 0.87, 0.87, 0.93]}, "highest_power_factor_over_relaxation_time_1e10_W_per_m_K2_s": {"300 K": 1.5, "600 K": 5.8, "900 K": 12}, "doping_at_that_power_factor_per_cm3": {"300 K": 1e+21, "600 K": 1e+21, "900 K": 1e+21}, "seebeck_coefficient_at_that_power_factor_microvolt_per_K": {"300 K": -10, "600 K": -20, "900 K": -29}, "overlap_of_these_bands_eV": 1.22}, "ground_state": {"method": "r²SCAN", "program": "our DFT code", "energy_above_hull_meV_per_atom": 29, "magnetic_order_without_4f_moments": "none"}, "notes_on_the_results": {"notes": ["The bands are r²SCAN's, corrected by a fit to HSE06's own levels at 78 k-points. Near the edges the fit misses a point that is left out of it by about 10 meV, on average.", "The bands have an overlap of 1.22 eV, against an overlap of 1.03 eV in r²SCAN. A narrow gap or an overlap can change much with the method, and these results with it. The 4f electrons of Er are held in the core. That leaves out their moments, which would scatter the carriers, and their levels, which may lie in the gap and trap them.", "Within 0.3 eV of their bottom, the conduction bands have minima at M (3 valleys). Valleys with a barrier of under 15 meV between them count as one.", "These bands leave out spin–orbit coupling, which our DFT code can't give with the PAW files that we made to hold 4f in the core. It would change the coefficient wherever it splits or moves a band's edge. In VASP's r²SCAN, the bands have an overlap of 1.02 eV with it, and an overlap of 1.03 eV without.", "BoltzTraP2 interpolated the bands from 669 k-points that symmetry leaves distinct, and misses further points in and around the overlap by about 3 meV.", "If the real crystal has a gap, even HSE06 may leave it too narrow or closed, since the structure was relaxed without one, which can move the bonds that set it.", "The undoped crystal's own electrons and holes change the coefficient by 10 μV/K or more up to 10²¹ per cm³ at 300 K, up to 10²¹ at 600 K and up to 10²¹ at 900 K, and the second set's often at heavier doping and lower temperature too. Those values hang on the overlap, and on giving electrons and holes the same relaxation time.", "The undoped values hang on the overlap, and the coefficient above all on the assumption that electrons and holes have the same relaxation time. At 300, 600 and 900 K the two sets disagree even in its sign, so the bands alone don't settle it.", "The highest power factor is sought among the dopings of 10¹⁷ to 10²¹ per cm³ that give the coefficient the carriers' own sign, and leave the Fermi level within 0.5 eV of the overlap. At 300, 600 and 900 K it is still rising at one of those limits. At 300, 600 and 900 K its coefficient is under 100 μV/K in size, so the carriers' own conduction of heat would leave a poor thermoelectric.", "The remaining notes are on the crystal's structure and ground state.", "The crystal lies 29 meV per atom above another structure of this formula, one built by analogy with a form of ErAuPb, in space group F-43m."]}, "run_times": {"this_property": ["Our DFT code, r²SCAN single point with band energies, 6 runs (6 atoms, 486 k-points): from 23 s (bands at 10 k-points) to 50 s (bands at 246 k-points) on 4 vCPUs (Intel Xeon), summing to 3.3 min.", "Gaussian-process model of a hybrid's correction to the bands, 4 runs: 1 to 2 s each on 4 vCPUs (AMD EPYC), summing to 6 s.", "Our DFT code, HSE06 single point with band energies, 3 runs (6 atoms, 75 k-points, light settings): from 2.0 min to 3.5 min (both of those: bands at 20 k-points) on 16 vCPUs (Intel Xeon), summing to 7.7 min.", "BoltzTraP2, band interpolation and Boltzmann transport (6 atoms, 11 bands, 669 irreducible k-points): 30 s on 4 vCPUs (AMD EPYC).", "BoltzTraP2, band interpolation and search for valleys (6 atoms, 11 bands, 669 irreducible k-points): 24 s on 4 vCPUs (AMD EPYC).", "Together these used 2.3 vCPU-hours."]}}